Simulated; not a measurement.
{"formula": "BiTe", "space_group": "P-3m1", "property": "orbital make-up of the electronic states", "method": {"name": "r²SCAN+rVV10, with Löwdin's projections of the states", "program": "our DFT code", "known_error": "In our tests on 61 crystals, our DFT code and VASP agreed within 0.05 eV on a centre and 1 point on a share nine times in ten, but another choice of orbitals often changes a share by 10 to 60% of itself, and typically moves a centre by 0.1 eV, or by 0.3 for an early metal's d and 0.7 for a metal's p."}, "notes": ["Our DFT code projects the states on free atoms' orbitals, made orthogonal by Löwdin's method, and our own script averages over energy, so counts and shares are approximate.", "A shell's centre is the mean energy of the middle 80% of its filled states, over all its element's atoms, and its marks are the means around their 10% and 90% points. Its count includes its share of the bonds, so a formally empty shell has one too.", "Energies are from the Fermi level, and states are counted down to −17 eV. A shell may have gaps between its marks, so its centre is a mean and needn't be a level. Weight in a distant band can pull a mark far out, and the centre too.", "Densities of states are of both spins, and are converged to about 5%, except beside narrow peaks and in dips. Those at the Fermi level are averaged over about 0.1 eV, so beside a steep edge they take in its tail.", "The rest of the states lies in shells that aren't named, such as most elements' outer s, or in no orbital, as between the atoms.", "These states are calculated without spin–orbit coupling, which would split Bi 6p and Te 5p."], "caution": "The crystal's structure or ground state is in some doubt; see the notes after the results.", "structure": {"cell": {"a": 4.422, "c": 24.748}, "sites": [["Bi", "2c", 0, 0, 0.1278], ["Bi", "2d", "1/3", "2/3", 0.2911], ["Bi", "2d", "1/3", "2/3", 0.5335], ["Te", "2c", 0, 0, 0.3604], ["Te", "2d", "1/3", "2/3", 0.0593], ["Te", "2d", "1/3", "2/3", 0.7902]], "relaxed_in": "r²SCAN+rVV10", "starting_structure": "a measured one from the Crystallography Open Database"}, "values": {"filled_shells": {"Bi 6s": {"electrons_per_atom": 1.9, "centre_eV": -11.25, "lower_mark_eV": -13.3, "upper_mark_eV": -5.8}, "Bi 6p": {"electrons_per_atom": 2.8, "centre_eV": null, "lower_mark_eV": null, "upper_mark_eV": -1.2}, "Te 5s": {"electrons_per_atom": 1.9, "centre_eV": -11.47, "lower_mark_eV": -13.2, "upper_mark_eV": -8.2}, "Te 5p": {"electrons_per_atom": 4.3, "centre_eV": -3.0, "lower_mark_eV": -5.6, "upper_mark_eV": -1.4}}, "states_at_the_fermi_level_per_eV_per_atom": 0.021, "mean_states_per_eV_per_atom_in_ranges_from_the_fermi_level": {"−1.5 to 0 eV": 0.34, "−0.3 to 0 eV": 0.05, "0 to 0.3 eV": 0.037, "0 to 1.5 eV": 0.58}, "shares_at_the_fermi_level_percent": {"Bi 6p": 70, "Te 5p": 14, "Te 5s": 10, "Bi 6s": 3, "the rest": 3}, "states_at_the_fermi_level_per_eV_per_atom_of_its_element": {"Bi 6s": 0.001, "Bi 6p": 0.029, "Te 5s": 0.004, "Te 5p": 0.006}}, "ground_state": {"method": "r²SCAN+rVV10", "program": "our DFT code", "energy_above_hull_meV_per_atom": 3, "magnetic_order": "none"}, "notes_on_the_results": {"notes": ["Part of Bi 6p lies far down, among the s bands, which pull its lower mark down to −8.7 eV, and can pull its centre too, which comes out at −3.54 eV, so neither is given as a value.", "Within 1.5 eV of the Fermi level the density of states, per eV and atom and averaged over about 0.1 eV, is highest (1.08) at +1.00 eV. Within 1.5 eV of the Fermi level it is lowest (0.015) at +0.05 eV.", "The remaining notes are on the crystal's structure and ground state.", "The ground state's bands, in r²SCAN+rVV10, touch or overlap only slightly, and that functional can close a real gap.", "Spin–orbit coupling takes the ground state's density of states at the Fermi level from 0.02 to 0.07 per eV per atom."]}, "run_times": {"this_property": ["Our DFT code, r²SCAN+rVV10 single point with density of states (12 atoms, 192 k-points, 867-point k-mesh for the density of states): 61 s on 16 vCPUs (AMD EPYC)."]}}